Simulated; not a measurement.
{"formula": "Tl2TiO3", "space_group": "Pnma", "property": "dielectric response", "method": {"name": "r²SCAN perturbation theory, at 0 K", "program": "dft", "known_error": "In our tests against measurements, in r²SCAN, electronic permittivities over 5, in transition metals' compounds, were typically 16% too high (12 crystals), and static ones under 20 in those compounds were 13% off (10, mostly measured at room temperature)."}, "notes": ["The indices and the reflectance, at normal incidence, hold well below the gap and above the vibrations, and the polarisability is by Clausius and Mossotti's relation. A single permittivity is a mean over directions, and the single index and the reflectance follow from the mean electronic permittivity. The principal indices are listed lowest first, and the birefringence is their spread.", "Tensors have x along a and y in the plane of a and b, and a Born tensor is that of the atom at its site's listed position, with a row for each direction of the field. An element's sites are numbered in the structure's order.", "The listed frequencies are harmonic, at Γ and transverse, with each degenerate set given once. Stability away from Γ wasn't calculated.", "The values leave out spin–orbit coupling.", "The remaining notes are on the crystal's structure and ground state.", "The gap in r²SCAN is typically 20 to 30% too narrow, by our tests.", "With spin–orbit coupling a gap in r²SCAN is usually too narrow, so it needn't be nearer the real one than the gap without."], "caution": "Some of these results are doubtful; see the notes after them.", "structure": {"cell": {"a": 12.559, "b": 3.793, "c": 9.744}, "sites": [["Tl", "4c", 0.1019, 0.25, 0.1393], ["Tl", "4c", 0.1538, 0.25, 0.7628], ["Ti", "4c", 0.4037, 0.25, 0.9645], ["O", "4c", 0.0546, 0.25, 0.4617], ["O", "4c", 0.3036, 0.25, 0.0937], ["O", "4c", 0.3448, 0.25, 0.7938]], "relaxed_in": "r²SCAN", "starting_structure": "a calculated one from the Materials Project"}, "values": {"static_permittivity": 14.1, "electronic_permittivity": 5.13, "ionic_permittivity": 8.97, "refractive_index": 2.26, "principal_refractive_indices": [2.233, 2.241, 2.318], "birefringence": 0.086, "reflectance_below_the_gap": 0.15, "electronic_polarisability_Å3_per_formula_unit": 16.0, "static_permittivity_tensor": [[12.8, 0, 0], [0, 15.8, 0], [0, 0, 13.6]], "electronic_permittivity_tensor": [[5.02, 0, 0], [0, 4.98, 0], [0, 0, 5.37]], "born_charges_e": [{"site": "Tl1", "mean": 1.8, "tensor": [[1.92, 0, 0.2], [0, 1.8, 0], [0.2, 0, 1.69]]}, {"site": "Tl2", "mean": 1.77, "tensor": [[2.19, 0, 0.05], [0, 1.54, 0], [0.03, 0, 1.57]]}, {"site": "Ti", "mean": 4.54, "tensor": [[3.54, 0, 0.24], [0, 4.87, 0], [-0.16, 0, 5.22]]}, {"site": "O1", "mean": -2.61, "tensor": [[-2.19, 0, 0.36], [0, -4.32, 0], [0.38, 0, -1.32]]}, {"site": "O2", "mean": -2.61, "tensor": [[-2.78, 0, 0.92], [0, -1.82, 0], [1.59, 0, -3.24]]}, {"site": "O3", "mean": -2.89, "tensor": [[-2.67, 0, -0.69], [0, -2.06, 0], [-0.85, 0, -3.94]]}], "infrared_active_frequencies_cm-1": [24, 37, 49, 49, 67, 74, 84, 92, 95, 111, 122, 135, 202, 243, 246, 270, 298, 324, 354, 375, 457, 526, 557, 623, 673, 718, 746], "permittivity_that_each_adds": [0.11, 0.01, 0.01, 0.04, 0.01, 0.11, 0.03, 1.13, 0.75, 1.31, 0.83, 0.16, 0.16, 0.01, 0.2, 1.61, 0.0, 0.19, 0.0, 0.01, 0.86, 0.43, 0.23, 0.59, 0.06, 0.05, 0.07], "other_optical_frequencies_cm-1": [21, 28, 35, 36, 39, 39, 40, 47, 50, 54, 55, 69, 84, 91, 91, 97, 120, 181, 183, 202, 216, 239, 241, 246, 247, 268, 268, 269, 271, 284, 300, 376, 415, 457, 513, 513, 619, 656, 656, 678, 783, 787], "highest_polar_longitudinal_frequency_cm-1": 771}, "ground_state": {"method": "r²SCAN", "program": "dft", "energy_above_hull_meV_per_atom": 0, "magnetic_order": "none"}, "notes_on_the_results": {"notes": ["The k-mesh may be coarse for the vibrations. It wasn't refined further, since a small error in their forces would change the static permittivity by under 4%.", "Of the 8.97 that the ions add to the mean permittivity, 1.61 comes from the vibration at 270 cm⁻¹ (kinetic energy 75% O and 25% Ti), 1.31 from that at 111 cm⁻¹ (46% O, 39% Ti and 15% Tl) and 1.13 from that at 92 cm⁻¹ (50% Ti, 31% O and 19% Tl). The lowest vibration that adds 0.1 or more is at 24 cm⁻¹ (92% Tl), and adds 0.11. The polar vibrations' mean frequency, weighted by what each adds and taken over inverse squares, is 114 cm⁻¹.", "The lowest optical vibration's kinetic energy is 90% Tl, and the highest one's 80% O and 20% Ti.", "The structure's symmetry forbids piezoelectricity."]}, "run_times": {"this_property": ["r²SCAN DFPT Γ-point phonons, permittivity and Born charges with their ground state (24 atoms, 40 k-points, further k-points of its own for the field's response): 1.9 min on 16 vCPUs (Intel Xeon)."]}}